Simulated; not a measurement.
{"title": "Al in place of Ga, by its depth in GaAs(111)B-2×2", "sort": "surface segregation", "process": "epitaxy on GaAs from the vapour, or its doping, pretreatment or contamination", "equation": "Al (deep) + Ga (shallow) → Al (shallow) + Ga (deep)", "surface": "GaAs(111)B-2×2: one As trimer and one rest atom in each 2×2 unit. It is clean.", "series": [{"series": "surface segregation, as the face changes (dopant: Al; its sublattice: cation sites; crystal: GaAs; cover: none)", "what_changes": "the face", "here": "(111)B-2×2"}, {"series": "surface segregation, as the dopant changes (its sublattice: cation sites; crystal: GaAs; face: (111)B-2×2; cover: none)", "what_changes": "the dopant", "here": "Al"}, {"series": "surface segregation, as the crystal changes (dopant: Al; its sublattice: cation sites; face: (111)B-2×2; cover: none)", "what_changes": "the crystal", "here": "GaAs"}], "method": {"slab": "The slab has 10 atomic layers, and was built at the bulk's r²SCAN+rVV10 lattice constants. Its lowest two layers are held, as is the underside's ending of H on three dangling bonds in four and AsH₃ on the fourth. The top's reconstruction and cover were chosen, and weren't tested against others. The dopant was relaxed from the lattice's sites. No other form, such as an interstitial, was searched for. For this record DFT relaxed all but the 45 held atoms of the slab's 150 (AlGa₅₉As₇₂H₁₈), in a periodic cell of 13.83 by 13.83 Å at 60° (1.66 nm²) that is 32.5 Å high.", "dft": "Plane-wave PAW DFT in our DFT code, with a cutoff of 510 eV (around which the plane waves fade out), a 2×2 mesh of k-points shifted from Γ by 0.5 and 0.5 of a step, Gaussian smearing of 0.02 eV and a dipole correction. Structures were converged on r²SCAN+rVV10's own forces, to 0.03 eV/Å unless a doubt says otherwise, by our optimiser, in which a learned potential only chooses the next point. Each energy is then a single point with a search for lower electronic states, magnetic ones included. The values in HSE06-D3(BJ), rev-vdW-DF2, RPBE and ωB97M-V are such single points on r²SCAN+rVV10's structures, and not those methods' own minima or saddles. RPBE has no dispersion term, so can put a state that dispersion binds, as it does a large adsorbed molecule, far too high.", "search": "Each slab was relaxed by DFT from the built lattice, with no search for rebuilt forms, so a lower form may exist."}, "known_errors": ["This sort of step missed our check against measurements. Against 6 measured segregation enthalpies on Si(001) and Ge(001), r²SCAN+rVV10 was off by 0.29 eV on average (53% of their mean size), and too low in 4. On the same structures the error was 0.30 eV (53%) in HSE06-D3(BJ), 0.26 eV (47%) in rev-vdW-DF2, 0.28 eV (51%) in RPBE. Of 9 differences over 0.3 eV between those cases, r²SCAN+rVV10 had the right sign in 8, and was off by 0.39 eV (72%) on average. The references are all one laboratory's, from growth that may not have reached equilibrium, and no compound was checked.", "On our structures, mostly of non-metals, VASP's single points repeated 133 of r²SCAN+rVV10's barriers to 0.008 eV on average (1% of their mean size), and 159 reaction energies to 0.012 eV (1%). A finer k-mesh moved such values by under 0.01 eV on average (under 1%), and by 0.17 eV at most.", "Segregation energies can depend more on the k-mesh than that average, where the dopant gives a carrier. A dopant can also give its carrier to the surface's own states, and its energy then needn't have levelled off by the deep reference's layer.", "Energies are electronic ones, extrapolated to no smearing, with no zero-point, thermal or entropy terms and no spin–orbit coupling. They hold for this slab and coverage, and the slab's size wasn't varied for this case."], "values": [{"quantity": "segregation energy to the second atomic layer", "definition": "The neutral slab's energy with the Al atom there, less that with it in the sixth atomic layer, so it's negative where the shallower site is favoured. There is one Al atom to 166 Å² of the face, so neither state is the dilute bulk's. Where a layer has several such sites, the lowest counts.", "eV": {"r²SCAN+rVV10": 0.0, "HSE06-D3(BJ)": 0.0, "rev-vdW-DF2": 0.02, "RPBE": 0.02, "ωB97M-V": 0.0}, "agreement": "The slab's 4 methods with dispersion span 0.02 eV."}, {"quantity": "segregation energy to the fourth atomic layer", "definition": "As for the value before, at this site.", "eV": {"r²SCAN+rVV10": -0.01, "HSE06-D3(BJ)": -0.01, "rev-vdW-DF2": 0.0, "RPBE": 0.0, "ωB97M-V": -0.01}, "agreement": "The slab's 4 methods with dispersion span 0.01 eV."}], "states": {"about": "All of these are r²SCAN+rVV10's, unless a key names another method. An atom's number is its place in the cell, and a bonded neighbour is any atom within about 1.3 times the sum of the covalent radii, which at a saddle can be a mere contact. Bader's charges are left out where their basins were doubtful, and on a slab with covalent bonds between like atoms, where their signs can mislead. Löwdin's are on another scale, and are too positive by the electrons that their orbitals miss, as their mean shows. A slab's gap and edges are those of the whole thin slab at its k-points, surface states and underside included, so they aren't the material's own. Those points omit Γ, so they can overstate even the slab's gap, and serve only to compare states. The dipole is the whole cell's, and is positive where its positive end is on top.", "each": [{"state": "Al in the second atomic layer", "formula": "AlGa₅₉As₇₂H₁₈", "forms_relaxed_by_dft": 2, "bonded_neighbours_Å": {"Al19": "As5 2.43, As31 2.49, As9 2.51, As7 2.51"}, "loewdin_charges_e": {"Al19": 0.34, "mean of all atoms": 0.03}, "gap_eV": {"r²SCAN+rVV10": 1.71, "HSE06-D3(BJ)": 2.09}, "band_edges_from_the_vacuum_eV": {"r²SCAN+rVV10": {"highest_filled": -5.24, "lowest_empty": -3.53}, "HSE06-D3(BJ)": {"highest_filled": -5.41, "lowest_empty": -3.32}}, "dipole_e_Å": -1.55, "positions_Å": "As5 4.61 3.99 23.31; As7 8.12 5.91 22.69; As9 4.52 7.99 22.69; Al19 5.67 5.83 22.14; As31 5.76 5.98 19.66"}, {"state": "Al in the fourth atomic layer", "formula": "AlGa₅₉As₇₂H₁₈", "forms_relaxed_by_dft": 2, "bonded_neighbours_Å": {"Al45": "As35 2.46, As31 2.46, As33 2.46, As57 2.47"}, "loewdin_charges_e": {"Al45": 0.35, "mean of all atoms": 0.03}, "gap_eV": {"r²SCAN+rVV10": 1.72, "HSE06-D3(BJ)": 2.1}, "band_edges_from_the_vacuum_eV": {"r²SCAN+rVV10": {"highest_filled": -5.25, "lowest_empty": -3.54}, "HSE06-D3(BJ)": {"highest_filled": -5.42, "lowest_empty": -3.33}}, "dipole_e_Å": -1.56, "positions_Å": "As31 5.76 5.98 19.65; As33 9.24 7.99 19.64; As35 5.76 10.00 19.65; Al45 6.91 7.99 18.84; As57 6.91 7.99 16.36"}, {"state": "Al in the sixth atomic layer", "formula": "AlGa₅₉As₇₂H₁₈", "forms_relaxed_by_dft": 2, "bonded_neighbours_Å": {"Al67": "As79 2.45, As56 2.45, As53 2.45, As57 2.45"}, "loewdin_charges_e": {"Al67": 0.36, "mean of all atoms": 0.03}, "gap_eV": {"r²SCAN+rVV10": 1.72, "HSE06-D3(BJ)": 2.1}, "band_edges_from_the_vacuum_eV": {"r²SCAN+rVV10": {"highest_filled": -5.25, "lowest_empty": -3.54}, "HSE06-D3(BJ)": {"highest_filled": -5.42, "lowest_empty": -3.32}}, "dipole_e_Å": -1.55, "positions_Å": "As53 6.89 3.99 16.29; As56 10.39 6.01 16.28; As57 6.91 7.99 16.37; Al67 8.07 6.00 15.52; As79 8.07 6.00 13.07"}]}, "run_times": ["r²SCAN+rVV10 relaxation in our DFT code, with the learned potential PET-MAD choosing the steps, 6 runs (150 atoms): 217 to 508 s each on 32 vCPUs (Intel Xeon).", "r²SCAN+rVV10 single point in our DFT code, with a search for lower electronic states, 6 runs (150 atoms): 416 to 710 s each on 32 vCPUs (AMD EPYC 9755, Intel Xeon).", "rev-vdW-DF2 single point in our DFT code, with a search for lower electronic states, 3 runs (150 atoms): 192 to 235 s each on 32 vCPUs (AMD EPYC, Intel Xeon).", "RPBE single point in our DFT code, with a search for lower electronic states, 3 runs (150 atoms): 288 to 567 s each on 32 vCPUs (AMD EPYC, AMD EPYC 9755, Intel Xeon).", "a run of our DFT code that needed more memory, 6 runs (150 atoms): 567 to 2,653 s each on 32 vCPUs (AMD EPYC, Intel Xeon).", "HSE06-D3(BJ) single point in our DFT code, with a search for lower electronic states, 3 runs (150 atoms): 941 to 1,113 s each on 60 vCPUs (AMD EPYC).", "ωB97M-V single point in our DFT code, with a search for lower electronic states, 2 runs (150 atoms): 190 to 191 s each on one H100.", "ωB97M-V single point in our DFT code, with a search for lower electronic states (150 atoms): 4,473 s on 60 vCPUs (AMD EPYC)."]}